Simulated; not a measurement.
{"formula": "ZrTiS6", "space_group": "Pm", "property": "band gap under pressure", "method": {"name": "r²SCAN+rVV10, from cells of slightly less and more volume with the shape and atoms relaxed, at 0 K", "program": "dft", "known_error": "In our tests of r²SCAN on nine mostly stiff crystals without moments, the gap's dE/d ln V was on average 1.0 eV from the measured one and its dE/dP 7 meV per GPa, though a soft crystal's error per GPa can be many times that."}, "notes": ["Its molecules, chains or layers are only weakly bound to one another, so the modulus, and any slope per GPa, is rough."], "caution": "Some of these results are doubtful; see the notes after them.", "values": {"gap_slope_with_pressure_meV_per_GPa": 6.2, "gap_slope_with_log_volume_eV": -0.24, "least_direct_gap_slope_with_log_volume_eV": -0.49, "hydrostatic_bulk_modulus_GPa": 38.6}, "structure": {"cell": {"a": 5.079, "b": 3.523, "c": 8.921, "beta": 97.37}, "sites": [["Zr", "1a", 0, 0, 0], ["Ti", "1b", 0.4313, 0.5, 0.6927], ["S", "1a", 0.1923, 0, 0.528], ["S", "1a", 0.476, 0, 0.8923], ["S", "1a", 0.5917, 0, 0.5251], ["S", "1b", 0.248, 0.5, 0.1791], ["S", "1b", 0.8409, 0.5, 0.1833], ["S", "1b", 0.9517, 0.5, 0.7878]], "relaxed_in": "r²SCAN+rVV10", "starting_structure": "a calculated one from the Materials Project"}, "ground_state": {"method": "r²SCAN+rVV10", "program": "dft", "energy_above_hull_meV_per_atom": 17, "band_gap_eV": 0.87, "magnetic_order": "none"}, "notes_on_the_results": {"notes": ["With 2% less and more volume (steps of 0.02 in ln V), and the shape and atoms relaxed, the pressure changes by +0.85 and −0.69 GPa, which is a bulk modulus of 38.6 GPa. Each 1% of volume changes a by 0.26%, b by 0.13% and c by 0.61%, and the angles too.", "The r²SCAN+rVV10 gap changes by +6 meV when squeezed and by −4 meV when stretched, so dE/d ln V is −0.24 eV and dE/dP is 6.2 meV per GPa.", "The least direct gap changes by +12 meV when squeezed and by −8 meV when stretched, so its dE/d ln V is −0.49 eV and its dE/dP is 12.8 meV per GPa.", "A slope of under 1 eV in the volume is within the method's error, so even its sign is unsure.", "The remaining notes are on the crystal's structure and ground state.", "At its size, the gap in r²SCAN+rVV10 is typically 20 to 40% too narrow, by our tests, and can be under half the real one."]}, "run_times": {"this_property": ["r²SCAN+rVV10 relaxation in a fixed cell, 9 runs (8 atoms, 252 k-points): from 8 s (1 step) to 21 s (6 steps) on 16 vCPUs (AMD EPYC), summing to 2.2 min.", "r²SCAN+rVV10 single point with band energies, 3 runs (8 atoms, 150 k-points, bands at 77 k-points): 8 s each on 16 vCPUs (AMD EPYC), summing to 24 s.", "Together these used 41 vCPU-minutes."]}}